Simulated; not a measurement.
{"formula": "Y4W2Si3C3", "space_group": "C2/c", "property": "Bader charges", "method": {"name": "r²SCAN, with Bader's analysis of the density", "program": "our DFT code", "known_error": "In our tests on over 100 crystals, our DFT code's and VASP's mean charges of an element differed by 0.01 e in the median, and by about 0.3 e at most, in perchlorates, where our DFT code's match a calculation with all the electrons."}, "notes": ["A Bader charge is not an oxidation state: in a salt it's usually smaller, and in an alloy it also counts how the atoms share the space.", "Our own script averages the atoms' charges, and gives any maximum of the density on a bond between two like atoms of a non-metal or metalloid to those atoms.", "Electrons between the atoms, as in an electride, count as an atom's unless the density has a maximum there.", "The values leave out spin–orbit coupling."], "values": {"mean_charges_e": {"Y": 1.66, "W": 1.01, "Si": -1.02, "C": -1.86}, "mean_basin_volumes_Å3": {"Y": 14.6, "W": 15.6, "Si": 22.9, "C": 14.1}}, "structure": {"cell": {"a": 10.14, "b": 5.932, "c": 13.765, "beta": 104.59}, "sites": [["Y", "8f", 0.1186, 0.0736, 0.1063], ["Y", "8f", 0.2086, 0.0906, 0.3934], ["W", "8f", 0.0644, 0.41, 0.9232], ["Si", "4e", 0, 0.819, 0.25], ["Si", "8f", 0.1196, 0.4686, 0.2477], ["C", "4c", 0.25, 0.25, 0], ["C", "8f", 0.0744, 0.277, 0.4999]], "relaxed_in": "r²SCAN", "starting_structure": "a calculated one from the Open Quantum Materials Database"}, "ground_state": {"method": "r²SCAN", "program": "our DFT code", "energy_above_hull_meV_per_atom": 66, "magnetic_order": "none"}, "run_times": {"this_property": ["Our DFT code, r²SCAN single point with Bader charges (24 atoms, 243 k-points): 51 s on 16 vCPUs (Intel Xeon)."]}}